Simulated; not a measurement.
{"formula": "NiMnTeS", "space_group": "R3m", "property": "plasma frequency and Fermi velocity", "method": {"name": "r²SCAN+rVV10", "program": "The DFT code and BoltzTraP2 26.3.1", "known_error": "In our tests on 28 metals, its plasma frequencies missed the measured ones by 13% in the median and were mostly too high, most of all in the magnets Fe and FeSn, at 1.7 and 2.6 times the measured."}, "notes": ["BoltzTraP2 interpolated the bands from 338 irreducible k-points. The sums over the Fermi surface are at 300 K, without spin–orbit coupling. The plasma frequency is Drude's, unscreened. All electrons are taken to have one mean free path λ, which isn't calculated. Correlations that make electrons heavier are left out.", "These are the figures of the magnetic order that is given, and can change much with that order.", "The remaining notes are on the crystal's structure and ground state.", "Without a U, r²SCAN+rVV10 can turn an insulating sulfide or selenide with moments into a metal, as r²SCAN did GaV₄S₈ in our tests, though most such metals had no gap in HSE06 either.", "r²SCAN+rVV10 can give a metal moments that are too large, or that the real one lacks, and can choose the wrong order."], "structure": {"cell": {"a": 3.881, "c": 18.917}, "sites": [["Ni", "3a", 0, 0, 0], ["Mn", "3a", 0, 0, 0.4025], ["Te", "3a", 0, 0, 0.6115], ["S", "3a", 0, 0, 0.117]], "relaxed_in": "r²SCAN+rVV10", "starting_structure": "a calculated one from the Alexandria database"}, "values": {"plasma_frequency_eV": 3.1, "rms_fermi_velocity_1e5_m_per_s": 4.27, "resistivity_times_mean_free_path_1e-16_ohm_m2": 23.0, "lowest_plasma_frequency_eV": 0.61, "highest_plasma_frequency_eV": 3.77, "resistivity_times_mean_free_path_along_best_axis_1e-16_ohm_m2": 15.6, "resistivity_times_mean_free_path_along_worst_axis_1e-16_ohm_m2": 522}, "ground_state": {"method": "r²SCAN+rVV10", "program": "dft", "energy_above_hull_meV_per_atom": 126, "magnetic_order": "antiferromagnetic"}, "notes_on_the_results": {"notes": ["The plasma frequency is 3.77 eV in the ab plane and 0.61 along c, with a root mean square of 3.10. On their own k-mesh, these sums have 0.42 states per eV and atom at the Fermi level.", "The resistivity times λ is 15.6 × 10⁻¹⁶ Ω m² in the ab plane and 522 along c, with a harmonic mean of 23.0."]}, "run_times": {"this_property": ["r²SCAN+rVV10 single point with band energies, 5 runs (8 atoms, 1,568 k-points, spin-polarised): from 22 s (bands at 49 k-points) to 46 s (bands at 320 k-points) on 16 vCPUs (AMD EPYC), summing to 3.0 min.", "BoltzTraP2, band interpolation and Boltzmann transport, 3 runs (8 atoms, 16 bands): from 7 s (49 irreducible k-points) to 9 s (338 irreducible k-points) on 4 vCPUs (AMD EPYC), summing to 23 s.", "Together these used 50 vCPU-minutes."]}}